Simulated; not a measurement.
{"formula": "CaBiTi(PO4)3", "space_group": "R3c", "property": "electric field gradients and quadrupole couplings", "method": {"name": "r²SCAN", "program": "dft", "known_error": "In our tests on 74 crystals, 83 quadrupole couplings of various elements lay typically 10% from the measured ones, and within 25% four times in five, though small ones can be far off."}, "notes": ["The gradients are for atoms at rest. Vzz is the tensor's principal value of largest size. A coupling is the size of eQVzz/h, for the isotope's tabulated quadrupole moment Q (Stone, IAEA, INDC(NDS)-0833, 2021, and for Bi arXiv:2503.19488). A site's number counts its element's sites in the structure's order. The gradients are calculated with harder PAW data than usual, which can change the gradients at elements other than Bi by about a tenth.", "Spin–orbit coupling is left out, which can move the gradients at and beside Bi. In our tests it moved some heavy elements' by next to nothing, and Bi's in Bi₂Se₃ by over half.", "The remaining notes are on the crystal's structure and ground state.", "The gap in r²SCAN is typically 20 to 30% too narrow, by our tests."], "caution": "The crystal's structure or ground state is in some doubt; see the notes after the results.", "structure": {"cell": {"a": 8.902, "c": 20.927}, "sites": [["Ca", "6a", 0, 0, 0.0086], ["Bi", "6a", 0, 0, 0.1725], ["Ti", "6a", 0, 0, 0.3504], ["P", "18b", 0.0191, 0.3499, 0.4172], ["O", "18b", 0.0162, 0.1747, 0.4206], ["O", "18b", 0.0696, 0.4209, 0.3504], ["O", "18b", 0.1544, 0.4939, 0.7612], ["O", "18b", 0.1549, 0.4757, 0.4685]], "relaxed_in": "r²SCAN", "starting_structure": "a calculated one from the Materials Project"}, "values": {"sites": {"Ca": {"Vzz_1e21_V_per_m2": -5.18, "asymmetry": 0.0, "isotope": "43Ca", "quadrupole_coupling_size_MHz": 5.11, "highest_NQR_line_MHz": 1.1}, "Bi": {"Vzz_1e21_V_per_m2": 5.15, "asymmetry": 0.0, "Vzz_axis": "along c", "isotope": "209Bi", "quadrupole_coupling_size_MHz": 52.5, "highest_NQR_line_MHz": 8.75}, "Ti": {"Vzz_1e21_V_per_m2": -0.42, "asymmetry": 0.0, "isotope": "49Ti", "quadrupole_coupling_size_MHz": 2.5, "highest_NQR_line_MHz": 0.536}, "P": {"Vzz_1e21_V_per_m2": 3.05, "asymmetry": 0.64}, "O1": {"Vzz_1e21_V_per_m2": 9.45, "asymmetry": 0.42, "isotope": "17O", "quadrupole_coupling_size_MHz": 5.85, "highest_NQR_line_MHz": 1.7}, "O2": {"Vzz_1e21_V_per_m2": 6.76, "asymmetry": 0.67, "isotope": "17O", "quadrupole_coupling_size_MHz": 4.19, "highest_NQR_line_MHz": 1.17}, "O3": {"Vzz_1e21_V_per_m2": 9.86, "asymmetry": 0.51, "isotope": "17O", "quadrupole_coupling_size_MHz": 6.1, "highest_NQR_line_MHz": 1.75}, "O4": {"Vzz_1e21_V_per_m2": 10.2, "asymmetry": 0.17, "isotope": "17O", "quadrupole_coupling_size_MHz": 6.31, "highest_NQR_line_MHz": 1.88}}}, "ground_state": {"method": "r²SCAN", "program": "dft", "energy_above_hull_meV_per_atom": 93, "magnetic_order": "none"}, "notes_on_the_results": {"notes": ["By Löwdin's projections, Bi's p orbital along the axis of Vzz holds 0.51 electrons, and the two across it 0.48 each on average. These counts move charge from anions to cations, so they compare only between sites with like neighbours, and to about 0.03 electron. In our tests an imbalance of under 0.2 electron followed the gradient poorly.", "The remaining notes are on the crystal's structure and ground state.", "The crystal's relaxation moved far from the starting structure."]}, "run_times": {"this_property": ["r²SCAN single point with electric field gradients (36 atoms, 108 k-points, 800 eV cutoff): 51 s on 16 vCPUs (Intel Xeon).", "r²SCAN single point (36 atoms, 108 k-points): 13 s on 16 vCPUs (AMD EPYC).", "Together these used 17 vCPU-minutes."]}}